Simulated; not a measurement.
{"material": "amorphous SiO₂/largely crystalline HfO₂ with an oxide layer of 75% Mg and 25% Zr", "family": "dipole layers between amorphous silica and largely crystalline hafnia", "design": {"dopant": "Zr", "codopant": "Mg", "share": 75}, "added_cations_1e14_per_cm2": {"Mg": 5.44, "Zr": 1.81}, "method": "Learned potentials made this structure. NEP89 quenched the two films, and PET-MAD relaxed them, and then, with every mass set to 25 u, melted the middle of the stack at 5000 K, held it at 3200 K for 4.5 ps, cooled it to 1400 K in 9 ps and then to 100 K, and relaxed it. r²SCAN at 500 eV (PAW, Γ point, dipole correction) then relaxed it for up to 12 steps, towards 0.12 eV/Å. Atoms tagged 0 stayed where the potentials put them, and those tagged 2 moved as one body. The undoped stacks' and crystalline oxides' values were calculated beforehand in the DFT code, with the same PAW files. A threshold shift is the vacuum step of a blank, which is the same stack with a layer of HfO₂, less this stack's.", "check_against_measurements": "This method missed its check: for six elements, differences between mean shifts were 0.32 V off, where 0.25 was allowed and predicting no change gives 0.44. That supports a large change's direction, and not its size. The other quantities are unchecked. No measured shift was compared for Zr.", "limits": "There is no silicon channel, gate metal or fixed charge, and the layer was put at the interface by hand. The potentials have no explicit long-range electrostatics. PET-MAD's energies favour large dipoles more than r²SCAN's do, so it probably exaggerates differences between layers. The slab's free faces can set its gap. The melt's height is fixed by an assumed volume for each oxide, which the added thickness mostly repeats.", "note": "This is one small glass. Its step scatters from glass to glass by 0.6 to 1.2 V, depending on the layer, so only the mean of many is a prediction. A state's shares are as the DFT code divides it among the atoms, and another division would give other shares.", "zero_of_the_shifts": "The blank only adds HfO₂ to HfO₂, which should shift nothing, yet its vacuum step lies 0.26 ± 0.05 V from that of the stack with no layer, for an unknown cause. So the zero of these shifts is unsure by about that much, and those from the blank were mostly more negative than the measured ones. This layer's mean shift is negative from the blank and positive from the stack with no layer, so the calculation doesn't show which way it moves a threshold.", "threshold_shift_of_all_cells_V": {"mean": -0.155, "standard_error": 0.074, "cells": 128, "mean_from_the_stack_with_no_layer": 0.11}, "r2SCAN": {"vacuum_step_hafnia_less_silica_eV": -0.516, "slab_gap_eV": 4.214, "highest_filled_state_shares": {"O": 0.96, "Si": 0.0, "Hf": 0.04, "Mg": 0.0, "Zr": 0.0}, "lowest_empty_state_shares": {"O": 0.53, "Si": 0.06, "Hf": 0.3, "Mg": 0.06, "Zr": 0.05}, "threshold_shift_V": -0.655, "largest_force_left_eV_per_angstrom": 0.118, "dopants": {"Mg": {"effective_coordination_number": 4.1, "oxygen_bond_angstrom": 2.035, "share_of_its_oxygens_on_Si": 0.36, "share_of_its_oxygens_on_Hf": 0.77}, "Zr": {"effective_coordination_number": 5.08, "oxygen_bond_angstrom": 2.085, "share_of_its_oxygens_on_Si": 0.18, "share_of_its_oxygens_on_Hf": 0.73}}, "Si_O_Si_bridges": 43, "oxygens_on_one_Si": 10, "O_O_bonds": 0}, "structure_from_the_learned_potentials": {"cell_angstrom": [10.5, 10.5, 28.0], "elements": "O O O O O Si Si O O O O O O O Si O O Si O O O Si Si Si Si O O Si O O O Si O Si O O O O O O O Si O O O Si O Si O O Si Si O O Si O Si O O Si Si O O O Si O Si O O Si O Si Hf Hf Hf Hf Hf O O O O Hf O O Hf O Hf Hf Hf O O O O Hf O Hf O O O O O O O O O O O O O O O Hf Hf O Hf O Hf O O O Hf O Hf O O O O Hf O Hf O Hf Hf Hf O O O O O O O O O Hf Mg O O O O Mg Mg O Mg O Mg Zr Zr O O O Mg O", "tags": "111011110011111000011110100010110000011011011000010000010010110001100001212121212122212122111222111222212211211212212212111122111111212212212211111111111111111111", "positions_angstrom": [[1.517, 4.137, 14.091], [2.214, 7.445, 10.205], [2.432, 4.809, 9.802], [6.349, 4.383, 5.594], [6.928, 9.001, 9.07], [2.875, 6.079, 10.742], [0.852, 5.059, 12.926], [0.208, 10.19, 14.662], [3.03, 7.819, 5.947], [0.044, 4.913, 8.325], [0.05, 0.367, 9.668], [7.841, 3.044, 12.04], [8.083, 10.005, 11.411], [6.654, 5.144, 11.377], [3.762, 1.669, 15.515], [4.617, 9.996, 6.115], [5.6, 1.878, 5.601], [1.66, 4.864, 8.381], [2.139, 3.711, 7.349], [4.458, 6.379, 10.913], [6.969, 7.677, 11.238], [6.395, 3.561, 11.454], [2.454, 8.741, 9.241], [7.954, 4.515, 5.859], [6.076, 6.437, 10.655], [3.749, 8.804, 8.296], [10.024, 2.492, 7.28], [2.183, 3.877, 5.728], [6.217, 2.975, 9.949], [4.959, 3.397, 7.674], [1.936, 1.512, 11.391], [9.329, 3.121, 11.372], [3.728, 3.622, 5.298], [8.817, 10.15, 5.995], [9.662, 0.844, 5.263], [1.021, 2.878, 5.133], [1.15, 9.013, 8.293], [5.281, 3.185, 12.56], [6.354, 6.418, 9.064], [2.187, 6.271, 7.786], [10.342, 4.276, 11.904], [3.341, 0.75, 10.966], [5.723, 0.973, 8.073], [9.352, 8.495, 9.73], [2.711, 9.953, 10.239], [6.803, 7.678, 8.146], [1.872, 5.429, 5.319], [10.202, 9.527, 8.777], [5.679, 7.827, 6.977], [4.041, 0.2, 12.318], [5.149, 3.364, 6.046], [10.038, 2.383, 5.652], [9.385, 9.998, 7.496], [8.171, 4.303, 7.474], [5.798, 0.552, 6.491], [4.036, 1.729, 9.872], [9.48, 3.697, 8.222], [8.848, 3.365, 5.112], [9.92, 1.688, 11.865], [4.233, 8.568, 6.782], [7.865, 8.812, 10.405], [9.208, 3.212, 9.752], [7.244, 10.468, 6.112], [8.555, 5.945, 5.342], [9.135, 7.288, 6.061], [0.084, 6.302, 13.56], [5.211, 2.286, 8.879], [8.223, 7.359, 7.42], [0.26, 7.228, 6.239], [1.817, 6.752, 6.275], [8.934, 8.699, 5.26], [0.528, 0.688, 11.17], [0.936, 1.408, 22.451], [4.588, 5.061, 18.694], [3.531, 3.159, 21.366], [0.505, 1.281, 15.945], [8.779, 6.659, 21.343], [1.604, 2.921, 17.063], [2.414, 4.907, 21.071], [3.046, 10.313, 19.311], [7.659, 4.91, 21.058], [2.71, 8.436, 18.7], [4.902, 3.163, 22.84], [7.344, 10.153, 22.876], [6.196, 1.407, 22.462], [3.778, 1.188, 17.09], [3.532, 6.66, 21.364], [5.705, 4.719, 15.74], [8.777, 10.158, 21.342], [2.088, 3.156, 22.888], [8.382, 9.919, 19.229], [5.37, 8.543, 14.966], [7.259, 0.364, 13.81], [6.196, 4.908, 22.46], [10.146, 3.158, 22.818], [0.94, 4.906, 22.453], [9.896, 2.893, 15.61], [3.53, 3.24, 19.21], [8.372, 3.31, 18.542], [4.941, 1.415, 20.881], [4.941, 8.409, 20.88], [7.345, 6.659, 22.874], [2.087, 6.659, 22.88], [0.914, 0.461, 17.755], [7.66, 8.408, 21.056], [10.188, 1.412, 20.862], [4.173, 3.189, 15.168], [6.071, 4.096, 17.677], [10.189, 8.412, 20.863], [9.165, 0.619, 16.674], [4.173, 5.709, 16.823], [6.198, 8.406, 22.458], [7.975, 5.328, 18.034], [7.344, 3.16, 22.876], [0.94, 8.41, 22.451], [7.063, 8.711, 17.09], [3.529, 10.162, 21.363], [4.9, 10.162, 22.835], [6.562, 1.136, 17.339], [2.086, 10.159, 22.884], [0.739, 4.496, 16.104], [8.546, 6.903, 19.16], [2.474, 1.62, 18.541], [7.024, 3.196, 15.288], [10.147, 6.66, 22.818], [4.9, 6.66, 22.84], [0.882, 8.36, 18.311], [6.832, 8.256, 19.069], [2.351, 1.216, 14.845], [0.378, 7.844, 14.826], [3.385, 6.639, 19.279], [9.804, 9.478, 17.856], [8.777, 3.159, 21.343], [8.05, 2.332, 16.816], [2.413, 1.411, 21.068], [10.188, 4.907, 20.865], [9.624, 8.158, 16.372], [2.415, 8.412, 21.07], [4.939, 4.913, 20.88], [4.583, 5.759, 14.302], [10.144, 10.164, 22.817], [7.66, 1.408, 21.065], [1.598, 6.42, 15.82], [5.477, 9.921, 16.732], [6.294, 2.056, 13.933], [4.973, 0.722, 14.968], [2.313, 8.431, 14.318], [5.54, 9.775, 18.781], [9.734, 5.185, 17.067], [2.037, 10.224, 13.515], [7.755, 7.754, 15.532], [8.861, 8.319, 13.934], [5.468, 9.914, 13.53], [6.113, 6.414, 18.845], [6.394, 0.976, 19.3], [3.666, 7.263, 15.374], [8.993, 10.111, 13.241], [7.228, 5.961, 16.172], [2.303, 5.53, 12.187], [3.757, 8.638, 16.996], [3.601, 4.212, 13.513], [0.513, 9.932, 12.165]]}, "structure_after_r2SCAN": {"cell_angstrom": [10.5, 10.5, 28.0], "elements": "O O O O O Si Si O O O O O O O Si O O Si O O O Si Si Si Si O O Si O O O Si O Si O O O O O O O Si O O O Si O Si O O Si Si O O Si O Si O O Si Si O O O Si O Si O O Si O Si Hf Hf Hf Hf Hf O O O O Hf O O Hf O Hf Hf Hf O O O O Hf O Hf O O O O O O O O O O O O O O O Hf Hf O Hf O Hf O O O Hf O Hf O O O O Hf O Hf O Hf Hf Hf O O O O O O O O O Hf Mg O O O O Mg Mg O Mg O Mg Zr Zr O O O Mg O", "tags": "111011110011111000011110100010110000011011011000010000010010110001100001212121212122212122111222111222212211211212212212111122111111212212212211111111111111111111", "positions_angstrom": [[1.438, 4.393, 14.119], [2.223, 7.492, 10.194], [2.432, 4.838, 9.802], [6.349, 4.383, 5.594], [6.936, 9.022, 9.034], [2.868, 6.123, 10.725], [0.777, 5.248, 12.914], [0.1, 10.62, 14.534], [3.03, 7.819, 5.947], [0.044, 4.913, 8.325], [0.017, 0.409, 9.612], [7.828, 3.137, 12.039], [8.008, 10.145, 11.33], [6.706, 5.209, 11.312], [3.696, 2.038, 15.475], [4.617, 9.996, 6.115], [5.6, 1.878, 5.601], [1.66, 4.864, 8.381], [2.139, 3.711, 7.349], [4.454, 6.391, 10.921], [6.941, 7.757, 11.219], [6.386, 3.641, 11.433], [2.457, 8.786, 9.24], [7.954, 4.515, 5.859], [6.069, 6.5, 10.655], [3.749, 8.804, 8.296], [10.024, 2.492, 7.28], [2.183, 3.877, 5.728], [6.21, 2.98, 9.956], [4.959, 3.397, 7.674], [1.862, 1.611, 11.28], [9.31, 3.224, 11.374], [3.728, 3.622, 5.298], [8.817, 10.15, 5.995], [9.662, 0.844, 5.263], [1.021, 2.878, 5.133], [1.15, 9.013, 8.293], [5.245, 3.364, 12.533], [6.319, 6.445, 9.061], [2.187, 6.271, 7.786], [10.297, 4.396, 11.911], [3.278, 0.852, 10.911], [5.723, 0.973, 8.073], [9.345, 8.529, 9.757], [2.707, 10.017, 10.209], [6.803, 7.678, 8.146], [1.872, 5.429, 5.319], [10.202, 9.527, 8.777], [5.679, 7.827, 6.977], [3.944, 0.386, 12.296], [5.149, 3.364, 6.046], [10.038, 2.383, 5.652], [9.385, 9.998, 7.496], [8.171, 4.303, 7.474], [5.798, 0.552, 6.491], [3.986, 1.799, 9.806], [9.48, 3.697, 8.222], [8.848, 3.365, 5.112], [9.89, 1.772, 11.83], [4.233, 8.568, 6.782], [7.848, 8.887, 10.396], [9.2, 3.252, 9.753], [7.244, 10.468, 6.112], [8.555, 5.945, 5.342], [9.135, 7.288, 6.061], [0.037, 6.547, 13.466], [5.216, 2.298, 8.874], [8.223, 7.359, 7.42], [0.26, 7.228, 6.239], [1.817, 6.752, 6.275], [8.934, 8.699, 5.26], [0.474, 0.753, 11.112], [0.856, 1.872, 22.364], [4.505, 5.502, 18.632], [3.451, 3.622, 21.279], [0.418, 1.664, 15.857], [8.699, 7.122, 21.256], [1.513, 3.303, 17.018], [2.335, 5.37, 20.984], [2.976, 10.755, 19.236], [7.58, 5.373, 20.971], [2.634, 8.886, 18.63], [4.822, 3.626, 22.752], [7.264, 10.616, 22.789], [6.116, 1.87, 22.375], [3.712, 1.59, 17.048], [3.452, 7.124, 21.276], [5.658, 5.104, 15.706], [8.697, 10.622, 21.255], [2.008, 3.619, 22.8], [8.322, 10.356, 19.144], [5.298, 8.888, 14.921], [7.19, 0.647, 13.753], [6.116, 5.372, 22.372], [10.066, 3.621, 22.731], [0.861, 5.369, 22.366], [9.805, 3.289, 15.566], [3.447, 3.684, 19.124], [8.276, 3.702, 18.57], [4.861, 1.878, 20.794], [4.862, 8.872, 20.792], [7.265, 7.122, 22.787], [2.007, 7.122, 22.793], [0.867, 0.829, 17.645], [7.581, 8.871, 20.968], [10.108, 1.875, 20.774], [4.124, 3.556, 15.144], [6.004, 4.514, 17.652], [10.109, 8.876, 20.776], [9.098, 1.024, 16.622], [4.097, 6.112, 16.754], [6.118, 8.869, 22.371], [7.887, 5.742, 18.036], [7.264, 3.623, 22.789], [0.86, 8.873, 22.364], [7.016, 9.142, 17.017], [3.45, 10.625, 21.275], [4.82, 10.625, 22.747], [6.506, 1.55, 17.241], [2.006, 10.622, 22.796], [0.634, 4.86, 16.093], [8.487, 7.369, 19.068], [2.385, 2.044, 18.483], [6.973, 3.585, 15.26], [10.067, 7.123, 22.73], [4.82, 7.123, 22.752], [0.812, 8.74, 18.257], [6.767, 8.706, 18.999], [2.299, 1.566, 14.796], [0.315, 8.127, 14.723], [3.314, 7.088, 19.194], [9.742, 9.856, 17.78], [8.698, 3.623, 21.256], [8.01, 2.748, 16.804], [2.333, 1.874, 20.981], [10.109, 5.37, 20.778], [9.598, 8.562, 16.269], [2.336, 8.876, 20.983], [4.859, 5.376, 20.793], [4.533, 6.111, 14.24], [10.064, 10.628, 22.729], [7.58, 1.871, 20.978], [1.504, 6.759, 15.752], [5.406, 10.318, 16.668], [6.27, 2.357, 13.973], [4.907, 1.088, 14.916], [2.22, 8.772, 14.278], [5.467, 10.22, 18.706], [9.614, 5.556, 17.034], [1.959, 10.552, 13.492], [7.699, 8.13, 15.491], [8.808, 8.594, 13.856], [5.395, 10.235, 13.493], [6.044, 6.859, 18.782], [6.29, 1.457, 19.209], [3.61, 7.633, 15.326], [8.916, 10.387, 13.173], [7.152, 6.358, 16.152], [2.251, 5.646, 12.165], [3.678, 9.046, 16.915], [3.552, 4.531, 13.512], [0.474, 10.015, 12.115]]}, "run_times": ["melt and quench of 2 cells with the learned potential PET-MAD, 64 runs (162 atoms): 2,016 to 4,498 s each on 4 vCPUs (AMD EPYC, Intel Xeon).", "r²SCAN relaxation, 128 runs (162 atoms): 100 to 1,011 s each on 16 vCPUs (AMD EPYC, Intel Xeon).", "HSE06 single point, 4 runs (162 atoms): 415 to 846 s each on 16 vCPUs (AMD EPYC, Intel Xeon)."]}